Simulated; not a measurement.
{"material": "amorphous Al₇₀Si₁₄Hf₉La₇ oxynitride with 16% N", "nominal_atomic_percent": {"Al": 28.05, "Hf": 3.61, "La": 2.81, "N": 9.59, "O": 50.34, "Si": 5.61}, "how_its_cells_were_made": "The learned potential PET-MAD-S 1.6 cooled 6 melts of about 102 atoms (starting temperature 3500 to 4000 K) at 77 to 88 K/ps, with its pressure corrected to DFT's, to 45% of their starting temperature, and then to 300 K in a few ps. VASP, in r²SCAN+rVV10 without spin, then relaxed each glass's atoms and volume at 0 K. Springs kept the hot anions from pairing. So fast a quench leaves more disorder than a real glass has, and the composition may really crystallise or unmix.", "cell": "Number 5 of 6. One cell's values scatter about the glass's.", "atoms_in_the_cell": {"Al": 29, "Hf": 3, "La": 3, "N": 10, "O": 51, "Si": 6}, "structure": {"method": "A learned potential's quench, last relaxed in r²SCAN+rVV10 by our DFT code.", "cubic_cell_side_angstrom": 10.6, "positions_angstrom": {"Al": [[6.05, 9.33, 3.49], [2.74, 5.71, 4.0], [1.11, 5.34, 7.09], [9.34, 7.85, 6.87], [3.64, 9.97, 4.52], [3.48, 8.98, 10.24], [9.07, 5.69, 1.3], [3.19, 2.52, 1.53], [6.49, 9.74, 0.24], [4.7, 4.62, 1.75], [8.48, 7.11, 3.84], [0.26, 7.01, 4.97], [0.19, 4.07, 4.05], [8.08, 3.89, 3.26], [3.59, 7.7, 2.11], [8.6, 7.52, 9.9], [4.62, 5.8, 6.94], [5.6, 2.01, 3.81], [1.62, 5.41, 1.43], [6.58, 8.03, 8.17], [8.7, 5.05, 6.17], [1.38, 1.2, 4.14], [2.59, 10.59, 6.98], [10.16, 10.09, 8.26], [2.46, 7.76, 6.23], [0.18, 8.08, 1.92], [1.0, 7.62, 8.67], [0.2, 2.51, 1.21], [5.6, 6.69, 10.17]], "Hf": [[3.15, 3.0, 5.98], [6.3, 2.79, 7.13], [9.98, 4.43, 9.45]], "La": [[8.77, 0.52, 2.87], [10.09, 2.05, 6.51], [3.04, 3.86, 9.31]], "N": [[1.68, 1.57, 2.07], [8.94, 6.75, 5.52], [8.13, 3.14, 9.57], [8.42, 5.66, 10.13], [3.41, 9.23, 6.18], [2.99, 4.3, 1.0], [5.72, 4.94, 0.16], [0.61, 7.58, 6.83], [6.82, 8.13, 10.05], [4.28, 6.09, 2.89]], "O": [[7.43, 9.8, 4.68], [5.17, 2.44, 5.5], [9.93, 4.6, 7.42], [2.1, 10.17, 3.55], [1.76, 3.63, 7.34], [4.63, 2.88, 2.53], [6.77, 9.8, 1.96], [9.44, 0.97, 8.76], [4.83, 10.14, 9.91], [10.02, 3.11, 2.71], [0.66, 3.01, 10.14], [7.25, 4.42, 6.86], [2.74, 1.02, 5.42], [2.34, 8.62, 9.05], [6.74, 7.47, 3.52], [7.93, 4.13, 1.45], [4.35, 8.7, 3.36], [4.25, 7.57, 0.41], [2.93, 9.65, 1.16], [3.48, 4.52, 4.95], [10.11, 7.95, 3.57], [9.39, 7.5, 1.01], [0.34, 9.8, 1.64], [5.65, 1.97, 8.84], [5.33, 6.74, 8.34], [2.87, 6.21, 7.05], [5.33, 6.46, 5.51], [1.41, 4.99, 3.09], [8.98, 5.63, 3.05], [1.01, 5.84, 8.94], [5.09, 0.31, 3.94], [0.65, 5.3, 5.35], [0.9, 0.16, 7.4], [7.29, 2.23, 3.43], [7.6, 1.23, 6.49], [9.45, 1.45, 0.76], [3.71, 1.82, 10.58], [1.27, 2.84, 4.82], [9.05, 9.65, 6.82], [7.37, 0.47, 10.27], [3.39, 1.08, 8.12], [10.32, 0.76, 4.57], [8.21, 7.35, 8.07], [6.5, 4.82, 3.67], [10.13, 8.57, 9.21], [6.46, 9.43, 7.16], [0.05, 5.1, 0.78], [4.54, 4.05, 7.41], [2.07, 7.25, 4.55], [1.79, 7.22, 1.66], [9.1, 3.82, 4.91]], "Si": [[4.46, 1.06, 9.35], [7.33, 4.36, 10.53], [1.78, 10.45, 1.96], [5.69, 6.19, 3.96], [8.53, 1.54, 10.0], [7.54, 10.21, 6.27]]}}, "density": {"method": "The volume that VASP's r²SCAN+rVV10 gave after the learned potential's quench.", "known_error": "It was 4% from the measured density (root mean square) in 45 oxide glasses and dense films.", "g_per_cm3": 3.99}, "thermal_conductivity": {"method": "Calculated by the harmonic theory of Allen and Feldman, in r²SCAN+rVV10 without spin, by our plane-wave PAW DFT code. That relaxed the cell's atoms again at its volume, to 0.003 eV/Å, and found its force constants by perturbation theory, at 500 eV and Γ. They were interpolated to 4×4×4 wavevectors, with the long-ranged forces of the Born charges. A mode's diffusivity sums its couplings to the others by the heat flux, and we gave that sum's delta function a Gaussian's standard deviation of 1.4 meV, which is four spacings of the lower half of the modes. The modes have Bose–Einstein statistics, and the structure is frozen at every temperature. Anharmonicity, the long free paths of sound waves, any electrons' heat and a film's interfaces are left out.", "known_error": "It usually reads low, and it failed its check on films. For about 55 bulk oxide glasses at room temperature, it gave a median 0.8 of the measured value, and 0.65 to 1.1 for eight in ten. About a quarter of those were measured as diffusivities, which we multiplied by our own heat capacities. For 19 oxide and nitride films the median was 0.8 too, but that range was 0.5 to 1.6, and it predicted the changes between one laboratory's films no better than assuming none. In–Zn and In–Ga–Zn oxides read 0.45 to 0.75, and no oxide of Hf or Zr could be checked. Other temperatures are nearly unchecked, and the cold values can be much lower still, as Si₃N₄'s was at 100 K.", "at_300_k_w_per_m_k": 1.07, "along_x_y_and_z_at_300_k_w_per_m_k": [1.11, 0.994, 1.12], "by_temperature_w_per_m_k": {"100 K": 0.415, "150 K": 0.651, "200 K": 0.835, "250 K": 0.972, "300 K": 1.07, "400 K": 1.21, "500 K": 1.28, "600 K": 1.33}}, "dielectric_response": {"method": "Perturbation theory in r²SCAN+rVV10 by our DFT code, on a shifted 2×2×2 mesh, with the ions' part from the harmonic modes at Γ. One soft mode can dominate that part in a cell.", "known_error": "These weren't themselves checked against measurements. In 356 oxide cells both constants were a median 2% above those of a method in VASP, whose static constant erred by about 25% against measured oxides. That one was 1.6 to 1.8 times too high for five of nine films with much La or Zr, and only 0.4 to 0.6 of the four highest measured constants, those of Nb₂O₅, SrTa₂O₆, LaLuO₃ and a bismuth borate.", "electronic_dielectric_constant": 3.23, "static_dielectric_constant": 11.3, "mean_born_charges_e": {"Al": 2.76, "Hf": 4.3, "La": 4.0, "N": -2.25, "O": -1.99, "Si": 3.17}}, "run_times": ["r²SCAN+rVV10 relaxation, perturbation theory with a field and Allen–Feldman sums in our DFT code (102 atoms): 400 s on 16 vCPUs (AMD EPYC)."]}